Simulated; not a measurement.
{"formula": "Ti3Nb2C4", "space_group": "C2/m", "property": "plasma frequency and Fermi velocity", "method": {"name": "r²SCAN", "program": "The DFT code and BoltzTraP2 26.3.1", "known_error": "In our tests on 28 metals, its plasma frequencies missed the measured ones by 13% in the median and were mostly too high, most of all in the magnets Fe and FeSn, at 1.7 and 2.6 times the measured."}, "notes": ["BoltzTraP2 interpolated the bands from 551 irreducible k-points. The sums over the Fermi surface are at 300 K, without spin–orbit coupling. The plasma frequency is Drude's, unscreened. All electrons are taken to have one mean free path λ, which isn't calculated. Correlations that make electrons heavier are left out."], "values": {"plasma_frequency_eV": 3.06, "rms_fermi_velocity_1e5_m_per_s": 3.71, "resistivity_times_mean_free_path_1e-16_ohm_m2": 20.5, "lowest_plasma_frequency_eV": 2.52, "highest_plasma_frequency_eV": 3.58, "resistivity_times_mean_free_path_along_best_axis_1e-16_ohm_m2": 15.4, "resistivity_times_mean_free_path_along_worst_axis_1e-16_ohm_m2": 30.6}, "structure": {"cell": {"a": 10.224, "b": 3.111, "c": 7.549, "beta": 119.14}, "sites": [["Ti", "2a", 0, 0, 0], ["Ti", "4i", 0.2068, 0, 0.8134], ["Nb", "4i", 0.3963, 0, 0.6116], ["C", "4i", 0.2, 0, 0.2977], ["C", "4i", 0.398, 0, 0.1004]], "relaxed_in": "r²SCAN", "starting_structure": "a calculated one from the Alexandria database"}, "ground_state": {"method": "r²SCAN", "program": "dft", "energy_above_hull_meV_per_atom": 4, "magnetic_order": "none"}, "notes_on_the_results": {"notes": ["The plasma frequency is 3.58 eV along b, 2.99 at 14° from the normal to the bc plane and 2.52 at 14° from c, with a root mean square of 3.06.", "The resistivity times λ is 15.4 × 10⁻¹⁶ Ω m² along b, 20.5 at 8° from the normal to the bc plane and 30.6 at 8° from c, with a harmonic mean of 20.5."]}, "run_times": {"this_property": ["r²SCAN single point with band energies, 3 runs (9 atoms, 432 k-points): from 7 s (bands at 320 k-points) to 12 s (bands at 551 k-points) on 16 vCPUs (AMD EPYC), summing to 28 s.", "BoltzTraP2, band interpolation and Boltzmann transport, 2 runs (9 atoms, 4 bands): 3 s (198 irreducible k-points) and 3 s (551 irreducible k-points) on 4 vCPUs (Intel Xeon).", "Together these used 7.9 vCPU-minutes."]}}